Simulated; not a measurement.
{"formula": "Na4Tb3YSe8", "space_group": "R-3m", "property": "effective masses", "method": {"name": "r²SCAN+rVV10 without spin–orbit coupling or phonons, as the bare bands' conductivity masses, averaged over each edge's carriers at 300 K", "program": "Our DFT code and BoltzTraP2 26.3.1", "known_error": "We have no test with 4f electrons in the core, and in our tests against HSE06 with spin–orbit coupling, r²SCAN's mean masses were 8% off for the electrons of 12 semiconductors and 13% off for the holes of nine, which were mostly too light."}, "notes": ["A carrier's mass is the harmonic mean over directions.", "The distance to the next band is the least at one k-point, among the states within 0.1 eV of the edge.", "Real 4f levels, which are left out, can lie within the gap, and then take the place of a band edge.", "Spin–orbit coupling splits a degenerate valence top, and can make the holes' density-of-states mass lighter.", "The calculated cell is nearly 4 copies of a smaller one. That folds the bands, so the next band can be the same one, brought from another wavevector.", "The remaining notes are on the crystal's structure and ground state.", "Tb is calculated as trivalent, with its 4f electrons held in the core, so their moment and levels are left out. Its PAW file is pslibrary's, regenerated with an added f projector that was set by agreement with VASP.", "The gap in r²SCAN+rVV10 is usually too narrow, but the 4f levels that are left out, above all Pr's and Tb's, can really lie inside a wide gap, and make the real one narrower still."], "structure": {"cell": {"a": 8.238, "c": 20.604}, "sites": [["Na", "3a", 0, 0, 0], ["Na", "9e", 0.5, 0, 0], ["Tb", "9d", 0.5, 0, 0.5], ["Y", "3b", 0, 0, 0.5], ["Se", "6c", 0, 0, 0.2446], ["Se", "18h", 0.1664, 0.8336, 0.5779]], "relaxed_in": "r²SCAN+rVV10", "starting_structure": "a calculated one from the Alexandria database"}, "values": {"electron_mass_mₑ": 0.5, "electron_masses_by_direction_mₑ": {"in the ab plane": 0.45, "along c": 0.67}, "electron_density_of_states_mass_mₑ": 1.3, "effective_density_of_conduction_states_at_300_K_per_cm3": 3.6e+19, "distance_to_the_next_conduction_band_eV": 0.0, "hole_mass_mₑ": 0.79, "hole_masses_by_direction_mₑ": {"in the ab plane": 0.59, "along c": 2.4}, "hole_density_of_states_mass_mₑ": 1.5, "effective_density_of_valence_states_at_300_K_per_cm3": 4.6e+19, "distance_to_the_next_valence_band_eV": 0.0}, "ground_state": {"method": "r²SCAN+rVV10", "program": "our DFT code", "energy_above_hull_meV_per_atom": 0, "magnetic_order_without_4f_moments": "none"}, "notes_on_the_results": {"notes": ["Three bands meet at the conduction bottom, to within 5 meV.", "Two bands meet at the valence top, to within 5 meV."]}, "run_times": {"this_property": ["Our DFT code, r²SCAN+rVV10 single point with band energies, 6 runs (16 atoms, 3×3×3 k-mesh): from 6 s (bands at 19 k-points) to 45 s (bands at 320 k-points) on 16 vCPUs (Intel Xeon), summing to 2.5 min.", "BoltzTraP2, band interpolation and Boltzmann transport (16 atoms, 6 bands, 607 irreducible k-points): 9 s on 4 vCPUs (AMD EPYC).", "Together these used 41 vCPU-minutes."]}}